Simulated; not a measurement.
{"formula": "CrTi4N5", "space_group": "I4/mmm", "property": "magnetic moments under pressure", "method": {"name": "r²SCAN, from cells of slightly less and more volume with the shape and atoms relaxed, at 0 K", "program": "dft", "known_error": "In our tests of r²SCAN on three strongly magnetic metals, the net moment's fall with pressure was within 12% of the measured one in two of them, but three times too small in YFe₂, and in 29 crystals whose d ln m/d ln V was 1 or more, another meta-GGA found no magnetic order in half, and typically differed by a factor of two in the rest."}, "notes": ["The remaining notes are on the crystal's structure and ground state.", "r²SCAN can give a metal moments that are too large, or that the real one lacks, and can choose the wrong order."], "structure": {"cell": {"a": 2.986, "c": 21.026}, "sites": [["Cr", "2a", 0, 0, 0], ["Ti", "4e", 0, 0, 0.2008], ["Ti", "4e", 0, 0, 0.4016], ["N", "2b", 0, 0, 0.5], ["N", "4e", 0, 0, 0.0986], ["N", "4e", 0, 0, 0.3009]], "relaxed_in": "r²SCAN", "starting_structure": "a calculated one, made by putting other elements into a structure from the Materials Project or the Crystallography Open Database and relaxing it with the learned potential PET-OMat"}, "values": {"log_moment_slope_with_log_volume": 1.03, "hydrostatic_bulk_modulus_GPa": 286}, "ground_state": {"method": "r²SCAN", "program": "dft", "energy_above_hull_meV_per_atom": 16, "magnetic_order": "ferromagnetic"}, "notes_on_the_results": {"notes": ["With 2% less and more volume (steps of 0.02 in ln V), and the shape and atoms relaxed, in the same magnetic order, the pressure changes by +5.95 and −5.48 GPa, which is a bulk modulus of 286 GPa. Each 1% of volume changes a by 0.34% and c by 0.33%.", "The integral of the spin density's size, which is 0.32 μB per atom, changes by −2.12% when squeezed and by +1.98% when stretched, so d ln m/d ln V is 1.03. The net moment changes by −0.030 and +0.023 μB per formula unit."]}, "run_times": {"this_property": ["r²SCAN relaxation in a fixed cell, 6 runs (10 atoms, 960 k-points, spin-polarised): from 16 s (2 steps) to 28 s (4 steps) on 16 vCPUs, summing to 2.3 min."]}}